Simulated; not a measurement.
{"formula": "Zr6Fe2Au", "space_group": "Immm", "property": "magnetic ground state among collinear orders", "method": {"name": "r²SCAN", "program": "dft", "known_error": "On metals of V to Ni other than oxides and halides in our tests, it told rightly whether a magnet has a net moment or is an antiferromagnet in 82 of 96, made strong magnets' net moments 14% too large on average, and gave moments to 13 of 22 that have no magnetic order. Its competing phases and elements may have used any of our builds. Put on one zero, their energies agreed within 0.13 meV per atom in nine of ten, but about one magnetic run in fifty ended in another state."}, "notes": ["The moments are spins alone, and a site's is that within a sphere whose radius is about 0.4 of its atom's shortest bond.", "A label such as Zr1 counts that element's sites, in the structure's order.", "The values with spin–orbit coupling rest on a further run, with no atom moved and the spins started along c. All the others leave it out.", "r²SCAN puts the magnetic metals Cr, Fe and Co too low in energy beside many of their compounds, so one that has been made can seem unstable, most of all where that element is among its competing phases.", "Plain r²SCAN's moments in the antiferromagnetic metals that we tested were about right where the measured ones are large, but 1 to 2 μB too high where those are about 2 μB or less. Plain r²SCAN also gives moments, small or large, to many metals that have no magnetic order."], "caution": "Some of these results are doubtful; see the notes after them.", "values": {"magnetic_order": "antiferromagnetic", "kind_of_order_is_decided_in_this_method": true, "net_moment_μB_per_formula_unit": 0.0, "site_moments_μB": {"Zr1": [0.25, -0.25, 0.18, -0.18], "Zr2": [0.18, -0.18], "Zr3": [0.14, -0.14], "Fe1": [1.33, -1.33], "Fe2": [1.77, -1.77], "Au2": [0.07, -0.07]}, "with_spin_orbit": {"sizes_of_spin_moments_μB": {"Zr": {"from": 0.14, "to": 0.24}, "Fe": {"from": 1.31, "to": 1.77}}}, "without_it_on_the_same_k_points": {"sizes_of_spin_moments_μB": {"Zr": {"from": 0.14, "to": 0.25}, "Fe": {"from": 1.32, "to": 1.77}}}, "list_of_orders": [{"order": "spins opposed in none of the Fe2–Fe2 pairs at 2.52 Å, all of the Fe1–Fe1 pairs at 2.87 Å, half of the Fe1–Fe2 pairs at 3.95 Å, all at 5.24 Å and half of the Fe2–Fe2 pairs at 6.48 Å", "energy_meV_per_magnetic_atom": -7.0}, {"order": "the ground state's order (spins opposed in none of the Fe2–Fe2 pairs at 2.52 Å, all of the Fe1–Fe1 pairs at 2.87 Å, half of the Fe1–Fe2 pairs at 3.95 Å, none at 5.24 Å and half of the Fe2–Fe2 pairs at 6.48 Å)", "energy_meV_per_magnetic_atom": -5.2}, {"order": "spins opposed in none of the Fe2–Fe2 pairs at 2.52 Å, none of the Fe1–Fe1 pairs at 2.87 Å, all of the Fe1–Fe2 pairs at 3.95 Å, none at 5.24 Å and all of the Fe2–Fe2 pairs at 6.48 Å", "energy_meV_per_magnetic_atom": -2.9}, {"order": "spins opposed in none of the Fe2–Fe2 pairs at 2.52 Å, none of the Fe1–Fe1 pairs at 2.87 Å, all of the Fe1–Fe2 pairs at 3.95 Å, all at 5.24 Å and none of the Fe2–Fe2 pairs at 6.48 Å", "energy_meV_per_magnetic_atom": 0}, {"order": "spins opposed in all of the Fe2–Fe2 pairs at 2.52 Å, none of the Fe1–Fe1 pairs at 2.87 Å, all of the Fe1–Fe2 pairs at 3.95 Å, half at 5.24 Å and half of the Fe2–Fe2 pairs at 6.48 Å", "energy_meV_per_magnetic_atom": 36}]}, "structure": {"cell": {"a": 8.438, "b": 8.669, "c": 9.777}, "sites": [["Zr", "8l", 0, 0.3005, 0.2358], ["Zr", "8m", 0.1928, 0, 0.1706], ["Zr", "8n", 0.2948, 0.3097, 0], ["Fe", "4g", 0, 0.1659, 0], ["Fe", "4i", 0, 0, 0.3763], ["Au", "2b", 0, 0.5, 0.5], ["Au", "2d", 0.5, 0, 0.5]], "relaxed_in": "r²SCAN", "starting_structure": "a calculated one from the Alexandria database"}, "ground_state": {"method": "r²SCAN", "program": "dft", "energy_above_hull_meV_per_atom": 122}, "notes_on_the_results": {"notes": ["By their coarse meshes of k-points, the list's energies can be several meV off.", "Spins are parallel out to 2.42 Å, and opposed in all of the Fe1–Fe1 pairs at 2.88 Å and in half of the Fe1–Fe2 pairs at 3.95 Å.", "This is the lowest state found from 25 collinear starts. The list's distances and energies, per Fe, are from rougher runs with fewer k-points, on the structure relaxed from parallel spins. With the two compared states relaxed and with the full k-points, this state lies 16.6 meV per Fe below the state whose large Fe spins are parallel. The order that is lowest in the list ends 4.8 meV per Fe above this one. The list leaves out further states, from +1.6 up.", "In its magnetic order, a distortion shifts atoms by up to 0.02 Å, which is averaged out in the structure that is given."]}}